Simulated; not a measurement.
{"formula": "ZnVSF5", "space_group": "P-1", "property": "surface energy and work function", "of": {"face": "(0 1 0)", "termination": "half a plane of V, with 3 F at 1.08 Å beneath it as cut"}, "method": {"name": "r²SCAN on a slab", "program": "dft", "known_error": "In our r²SCAN tests on four faces of Fe and Ni, work functions were 0.25 to 1.0 eV too low, and Fe's mean surface energy matched measurement; other magnets' are untested."}, "notes": ["The slab was started in the crystal's magnetic order, and no other was tried at the face.", "The surface stress is rough: in our test on one face of a metal, it went from 0.8 to 1.9 N/m with the mesh and the thickness.", "The moments are sizes, for each element's outermost atoms, however deep those lie. Each is within a sphere whose radius is about 0.4 of its atom's shortest bond, so a change in that bond at the face changes the value by that alone.", "The cut leaves half of one plane on each side, and a face that ends in a whole plane can have very different values.", "The cut breaks 5.6 V–F (1.87 to 1.92 Å) bonds per nm², for the two new faces together.", "The slab's atoms weren't shaken in DFT, so any distortion that orders the orbitals at the face may have been missed. In our tests with a U on six faces whose ions have a choice of orbitals, shaking lowered two surface energies, by 12 and 23%.", "The slab is bare and stoichiometric. A learned potential (PET-OMat) chose its cut and starting positions, from which r²SCAN relaxed it, with its middle held. A reconstruction may have been missed, and no other thickness was tried.", "The remaining notes are on the crystal's structure and ground state.", "Without a U, r²SCAN can turn an insulating oxide or halide with moments into a metal.", "r²SCAN can give a metal moments that are too large, or that the real one lacks, and can choose the wrong order."], "caution": "Some of these results are doubtful; see the notes after them.", "structure": {"cell": {"a": 6.185, "b": 6.205, "c": 8.922, "alpha": 91.56, "beta": 103.08, "gamma": 108.74}, "sites": [["Zn", "2i", 0.1005, 0.5239, 0.2282], ["V", "1a", 0, 0, 0], ["V", "1e", 0.5, 0.5, 0], ["S", "2i", 0.1544, 0.6029, 0.4878], ["F", "2i", -0.0356, 0.8126, 0.8228], ["F", "2i", 0.243, 0.5607, 0.8774], ["F", "2i", 0.1292, 0.8132, 0.1248], ["F", "2i", 0.3099, 0.182, -0.015], ["F", "2i", 0.4099, 0.5599, 0.179]], "relaxed_in": "r²SCAN", "starting_structure": "a calculated one from the Alexandria database", "slab": {"atoms": 64, "thickness_A": 11.7, "surface_cell": {"a": 9.64, "b": 11.95, "gamma": 111.0}}}, "values": {"surface_energy_J_per_m2": 0.41, "work_function_eV": 6.59, "tensile_surface_stress_averaged_over_directions_N_per_m": -0.3, "outer_atoms_move_out_from_slab_middle_A": {"V": -1.4}, "moment_within_spheres_of_topmost_atoms_μB": {"V": 1.24}, "their_moment_within_spheres_in_the_crystal_μB": {"V": 1.15}}, "ground_state": {"method": "r²SCAN", "program": "dft", "energy_above_hull_meV_per_atom": 110, "magnetic_order": "antiferromagnetic", "kind_of_order_is_decided_in_this_method": false}, "notes_on_the_results": {"notes": ["Relaxing forms new V–F bonds of 1.91 Å in place of severed ones.", "It moves S atoms by up to 2.3 Å, so the values are of a face that has rearranged, and may no longer end as it was cut.", "In r²SCAN+U (U = 1 eV on V) the crystal has a gap of 0.47 eV. Here it's relaxed and cut without the U, which our slabs keep only for closed shells, or for magnets with a clear gap. The slab's d or f electrons may still have settled in other orbitals than the crystal's, which isn't checked directly.", "Another cut of this face gives 0.33 J/m², as the mean of its two sides.", "Another cut of this face gives 0.28 J/m², as the mean of its two sides.", "Another cut of this face gives 0.3 J/m², as the mean of its two sides.", "The remaining notes are on the crystal's structure and ground state.", "The crystal's relaxation moved far from the starting structure.", "The magnetic order is undecided, since the lowest states are too close to rank with confidence."]}, "run_times": {"this_property": ["The learned potential PET-OMat, first guess at the structure, which DFT may not use (32 atoms): 11 s on 4 vCPUs (AMD EPYC).", "The learned potential PET-OMat, screening and relaxations of candidate slabs, 4 runs: from 3.5 min (at most 96 atoms, 1 face) to 13 min (at most 96 atoms, 13 faces) on 16 vCPUs (AMD EPYC), summing to 29 min.", "r²SCAN relaxation in a fixed cell, 9 runs (64 atoms, spin-polarised, cell with vacuum): from 7.2 min (16 k-points, 8 steps) to 13 min (16 k-points, 13 steps) on 16 vCPUs (AMD EPYC), summing to 93 min.", "r²SCAN single point, 12 runs (spin-polarised): from 4.6 min (32 atoms, 360 k-points) to 11 min (64 atoms, 48 k-points, cell with vacuum) on 16 vCPUs (AMD EPYC), summing to 94 min.", "r²SCAN single point with band energies, 4 runs (64 atoms, 30 k-points, bands at 14 k-points, spin-polarised, cell with vacuum): 8.8 to 11 min each on 16 vCPUs (AMD EPYC), summing to 39 min.", "Together these used 68 vCPU-hours.", "These runs were for 9 cuts of its faces together."]}}